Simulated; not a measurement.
{"formula": "Sr2Au5Zn2", "space_group": "P4/mmm", "property": "orbital make-up of the electronic states", "method": {"name": "r²SCAN, with Löwdin's projections of the states", "program": "our DFT code", "known_error": "In our tests on 61 crystals, our DFT code and VASP agreed within 0.05 eV on a centre and 1 point on a share nine times in ten, but another choice of orbitals often changes a share by 10 to 60% of itself, and typically moves a centre by 0.1 eV, or by 0.3 for an early metal's d and 0.7 for a metal's p."}, "notes": ["Our DFT code projects the states on free atoms' orbitals, made orthogonal by Löwdin's method, and our own script averages over energy, so counts and shares are approximate.", "A shell's centre is the mean energy of the middle 80% of its filled states, over all its element's atoms, and its marks are the means around their 10% and 90% points. Its count includes its share of the bonds, so a formally empty shell has one too.", "In our tests against measurement (in arXiv:1505.05245 and arXiv:2007.11150), r²SCAN put the d states of Zn and Cd 1.6 to 3.2 eV too high.", "Energies are from the Fermi level, and states are counted down to −12 eV, or −17 for Zn 3d. A shell may have gaps between its marks, so its centre is a mean and needn't be a level. Weight in a distant band can pull a mark far out, and the centre too.", "Densities of states are of both spins, and are converged to about 5%, except beside narrow peaks and in dips. Those at the Fermi level are averaged over about 0.1 eV, so beside a steep edge they take in its tail.", "The empty d shell of Sr is projected on for the shares, and not for the counts.", "The d shell of Sr is wide enough to take in part of the neighbours' states, so its weight at the Fermi level can be too high.", "These states are calculated without spin–orbit coupling, which would split Au 5d."], "caution": "Some of these results are doubtful; see the notes after them.", "values": {"filled_shells": {"Au 5d": {"electrons_per_atom": 9.8, "centre_eV": -4.53, "lower_mark_eV": -5.6, "upper_mark_eV": -3.4}, "Zn 3d": {"electrons_per_atom": 10.0, "centre_eV": -7.51, "lower_mark_eV": -7.8, "upper_mark_eV": -6.6}}, "states_at_the_fermi_level_per_eV_per_atom": 0.27, "mean_states_per_eV_per_atom_in_ranges_from_the_fermi_level": {"−1.5 to 0 eV": 0.26, "−0.3 to 0 eV": 0.25, "0 to 0.3 eV": 0.33, "0 to 1.5 eV": 0.38}, "shares_at_the_fermi_level_percent": {"Sr 4d": 31, "Au 5d": 8, "Zn 3d": 1, "the rest": 60}, "states_at_the_fermi_level_per_eV_per_atom_of_its_element": {"Sr 4d": 0.38, "Au 5d": 0.04, "Zn 3d": 0.007}}, "structure": {"cell": {"a": 4.648, "c": 9.004}, "sites": [["Sr", "1a", 0, 0, 0], ["Sr", "1b", 0, 0, 0.5], ["Au", "1c", 0.5, 0.5, 0], ["Au", "4i", 0, 0.5, 0.2343], ["Zn", "2h", 0.5, 0.5, 0.3598]], "relaxed_in": "r²SCAN", "starting_structure": "a calculated one from the Alexandria database"}, "ground_state": {"method": "r²SCAN", "program": "our DFT code", "energy_above_hull_meV_per_atom": 106, "magnetic_order": "none"}, "notes_on_the_results": {"notes": ["Within 1.5 eV of the Fermi level the density of states, per eV and atom and averaged over about 0.1 eV, is highest (0.43) at +1.10 eV. Within 1.5 eV of the Fermi level it is lowest (0.21) at −1.10 eV.", "The rest of the states lies in shells that aren't named, such as most elements' outer s, or in no orbital, as between the atoms. At the Fermi level it is so large that the named shells are a poor description. Most metals' empty p shells aren't projected on, so their neighbours' counts and shares take in part of that weight."]}, "run_times": {"this_property": ["Our DFT code, r²SCAN single point with density of states, 2 runs (9 atoms, 256 k-points, 1,568-point k-mesh for the density of states): 31 to 33 s each on 16 vCPUs (Intel Xeon).", "Of these, the runs added for the analysis of the shells (methods run: r²SCAN) used 8.3 vCPU-minutes.", "Of these, the runs added for the analysis of the Fermi level (methods run: r²SCAN) used 8.8 vCPU-minutes.", "A calculation may also rest on runs that weren't added for it."]}}